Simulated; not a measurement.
{"formula": "MnPt4Zn3", "space_group": "I4/mmm", "property": "orbital make-up of the electronic states", "method": {"name": "r²SCAN, with Löwdin's projections of the states", "program": "our DFT code", "known_error": "In our tests on 61 crystals, our DFT code and VASP agreed within 0.05 eV on a centre and 1 point on a share nine times in ten, but another choice of orbitals often changes a share by 10 to 60% of itself, and typically moves a centre by 0.1 eV, or by 0.3 for an early metal's d and 0.7 for a metal's p."}, "notes": ["Our DFT code projects the states on free atoms' orbitals, made orthogonal by Löwdin's method, and our own script averages over energy, so counts and shares are approximate.", "A shell's centre is the mean energy of the middle 80% of its filled states, over all its element's atoms, and its marks are the means around their 10% and 90% points. Its count includes its share of the bonds, so a formally empty shell has one too.", "In our tests against measurement (in arXiv:1505.05245 and arXiv:2007.11150), r²SCAN put the d states of Zn and Cd 1.6 to 3.2 eV too high.", "Energies are from the Fermi level, and states are counted down to −12 eV, or −17 for Zn 3d. A shell may have gaps between its marks, so its centre is a mean and needn't be a level. Weight in a distant band can pull a mark far out, and the centre too.", "Densities of states are of both spins, and are converged to about 5%, except beside narrow peaks and in dips. Those at the Fermi level are averaged over about 0.1 eV, so beside a steep edge they take in its tail.", "These states are calculated without spin–orbit coupling, which would split Pt 5d.", "The remaining notes are on the crystal's structure and ground state.", "r²SCAN can give a metal moments that are too large, or that the real one lacks, and can choose the wrong order."], "caution": "Some of these results are doubtful; see the notes after them.", "values": {"filled_shells": {"Mn 3d": {"electrons_per_atom": 5.5, "centre_eV": -3.17, "lower_mark_eV": -5.2, "upper_mark_eV": -1.3}, "Pt 5d": {"electrons_per_atom": 9.3, "centre_eV": -3.47, "lower_mark_eV": -6.0, "upper_mark_eV": -1.6}, "Zn 3d": {"electrons_per_atom": 10.0, "centre_eV": -7.43, "lower_mark_eV": -7.9, "upper_mark_eV": -6.3}}, "states_at_the_fermi_level_per_eV_per_atom": 0.21, "mean_states_per_eV_per_atom_in_ranges_from_the_fermi_level": {"−1.5 to 0 eV": 0.43, "−0.3 to 0 eV": 0.21, "0 to 0.3 eV": 0.19, "0 to 1.5 eV": 0.31}, "shares_at_the_fermi_level_percent": {"Pt 5d": 35, "Mn 3d": 11, "Zn 3d": 1, "the rest": 52}, "states_at_the_fermi_level_per_eV_per_atom_of_its_element": {"Mn 3d": 0.18, "Pt 5d": 0.15, "Zn 3d": 0.007}}, "structure": {"cell": {"a": 4.045, "c": 14.011}, "sites": [["Mn", "2a", 0, 0, 0], ["Pt", "8g", 0, 0.5, 0.1268], ["Zn", "2b", 0, 0, 0.5], ["Zn", "4e", 0, 0, 0.2507]], "relaxed_in": "r²SCAN", "starting_structure": "a calculated one from the Alexandria database"}, "ground_state": {"method": "r²SCAN", "program": "our DFT code", "energy_above_hull_meV_per_atom": 3, "magnetic_order": "antiferromagnetic"}, "notes_on_the_results": {"notes": ["Within 1.5 eV of the Fermi level the density of states, per eV and atom and averaged over about 0.1 eV, is highest (0.88) at the lower end of that range. Within 1.5 eV of the Fermi level it is lowest (0.19) at +0.35 eV.", "The rest of the states lies in shells that aren't named, such as most elements' outer s, or in no orbital, as between the atoms. At the Fermi level it is so large that the named shells are a poor description. Most metals' empty p shells aren't projected on, so their neighbours' counts and shares take in part of that weight."]}, "run_times": {"this_property": ["Our DFT code, r²SCAN single point with density of states (16 atoms, 243 k-points, 1,280-point k-mesh for the density of states, spin-polarised): 37 s on 16 vCPUs (AMD EPYC)."]}}